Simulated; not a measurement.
{"formula": "Zr2Pt3Zn", "space_group": "P4mm", "property": "Bader charges", "method": {"name": "r²SCAN, with Bader's analysis of the density", "program": "our DFT code", "known_error": "In our tests on over 100 crystals, our DFT code's and VASP's mean charges of an element differed by 0.01 e in the median, and by about 0.3 e at most, in perchlorates, where our DFT code's match a calculation with all the electrons."}, "notes": ["Sites are numbered by element in the order of the structure's list, and are given only where an element's atoms differ by 0.05 e or more.", "A Bader charge is not an oxidation state: in a salt it's usually smaller, and in an alloy it also counts how the atoms share the space.", "Our own script averages the atoms' charges, and gives any maximum of the density on a bond between two like atoms of a non-metal or metalloid to those atoms.", "Electrons between the atoms, as in an electride, count as an atom's unless the density has a maximum there.", "The values leave out spin–orbit coupling."], "structure": {"cell": {"a": 3.499, "c": 8.523}, "sites": [["Zr", "1a", 0, 0, 0], ["Zr", "1b", 0.5, 0.5, 0.481], ["Pt", "1a", 0, 0, 0.3326], ["Pt", "1a", 0, 0, 0.6723], ["Pt", "1b", 0.5, 0.5, 0.1355], ["Zn", "1b", 0.5, 0.5, 0.811]], "relaxed_in": "r²SCAN", "starting_structure": "a calculated one from the Open Quantum Materials Database"}, "values": {"mean_charges_e": {"Zr": 1.83, "Pt": -1.24, "Zn": 0.06}, "charges_of_unlike_sites_e": {"Zr1": 1.78, "Zr2": 1.87, "Pt1": -1.14, "Pt2": -1.3, "Pt3": -1.28}, "mean_basin_volumes_Å3": {"Zr": 12.6, "Pt": 21.7, "Zn": 14.0}}, "ground_state": {"method": "r²SCAN", "program": "our DFT code", "energy_above_hull_meV_per_atom": 40, "magnetic_order": "none"}, "run_times": {"this_property": ["Our DFT code, r²SCAN single point with Bader charges (6 atoms, 784 k-points): 28 s on 4 vCPUs (AMD EPYC)."]}}